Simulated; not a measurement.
{"formula": "GaVO4", "space_group": "C2/m", "property": "point defect", "of": {"defect": "O vacancy", "site": ["O", "4i", 0.1366, 0, 0.9978]}, "method": {"name": "HSE06 supercell at one k-point, with the atoms held where r²SCAN left them after a search in PBEsol, and corrected for its size", "program": "VASP 6.6.1, with our DFT code for the band gap and the permittivities, and pydefect 0.10.1 for the correction", "known_error": "Seven anion vacancies' levels were 0.5 eV from measured ones on average."}, "notes": ["In such a compound of V, HSE06's gap may be too wide as well as too narrow, and the levels' depths err with it.", "The remaining notes are on the crystal's structure and ground state.", "In our tests on thirteen oxides of pentavalent V, the gap in r²SCAN was from 13% narrower than the measured one to 30% wider, and more often wider."], "caution": "Some of these results are doubtful; see the notes after them.", "values": {"host_band_gap_eV": 3.71, "stable_charges": null, "transition_levels": [{"charges": "+2/+1", "above_valence_band_eV": 2.17, "below_conduction_band_eV": 1.55}, {"charges": "+1/-1", "above_valence_band_eV": null, "below_conduction_band_eV": null}]}, "structure": {"cell": {"a": 12.028, "b": 3.615, "c": 6.548, "beta": 107.58}, "sites": [["Ga", "4i", 0.1991, 0, 0.3076], ["V", "4i", 0.0996, 0, 0.7348], ["O", "4i", 0.0488, 0, 0.3491], ["O", "4i", 0.1366, 0, 0.9978], ["O", "4i", 0.2557, 0, 0.6515], ["O", "4i", 0.3712, 0, 0.3046]], "relaxed_in": "r²SCAN", "starting_structure": "a calculated one from the Alexandria database"}, "ground_state": {"method": "r²SCAN", "program": "our DFT code", "energy_above_hull_meV_per_atom": 24, "magnetic_order": "none"}, "notes_on_the_results": {"notes": ["Charges from +2 to −2 were calculated, in a supercell of 96 atoms whose images lie 9.8 Å apart. There, at one mean-value k-point, away from Γ, VASP relaxed 14 defect structures with PBEsol, and then, with r²SCAN, the best at each charge that the defect held. A relaxation stops, often at its first step in the second functional, once it is predicted to gain under 4 meV more in the first or 8 meV in the second, and that gain is counted. One that runs out of steps may have up to 50 meV left. The size correction (after Kumagai and Oba) uses a static permittivity of 16 to 75 by axis. Of three sites it is on the one that is lowest at a charge of +2, by 0.22 and 0.59 eV in PBEsol. Its other charges were started only there, and on another site its levels may differ. Of the four sites that O has, only three were calculated.", "VASP then ran HSE06 on five of the defect's structures and on the perfect cell, with the atoms held. Those are the states that were stable in r²SCAN or might become so, and the hybrid hasn't tested any other charge. The valence-band top is the perfect cell's highest level, moved by r²SCAN's step from its k-point to the true top, and the gap of 3.7 eV is HSE06's by our DFT code.", "The study in r²SCAN has these doubts. At a charge of −1, but for the move of the conduction-band bottom to HSE06's, electrons are bound hardly more deeply than in the perfect crystal, if at all, and may lie on the host. So that charge isn't counted. Whether a charge more negative than 0 is stable isn't known, since that turns on an energy that this method can't give. The hybrid ran only on its structures, so a level beside a charge of −1 isn't settled here either.", "As the Fermi level rises through the gap, the defect's charge seems to go from +2 to +1, then −1. (+2/+1) lies 2.17 eV above the valence-band top and 1.55 eV below the conduction-band bottom. (+1/−1) isn't settled: at a charge of 0, a further electron may well be held like the one before it, but this method can't show by how much. Whatever that state's energy, the charges +1 and −1 cross 3.54 eV above the valence-band top and 0.17 eV below the conduction-band bottom, so the donor level is at least that deep. The charge of −1 may not be stable at all, since the state at a charge of 0 may lie lower.", "Counting from the valence-band top, the study from r²SCAN's energies, in the same gap, has (+2/+1) at 2.50 eV; (+1/−1) unsettled at 3.36 eV. Not all of that study's levels are settled.", "At a charge of +2, its nearest V (at first 1.64 Å away) moves about 0.5 Å outwards, and its nearest Ga (at first 1.94 Å away) moves about 0.3 Å outwards. At a charge of +1, with one unpaired electron and 82% of the atoms' spin on one V, its nearest V (at first 1.64 Å away) moves about 0.55 Å outwards, and its nearest Ga (at first 1.94 Å away) moves about 0.25 Å outwards. At a charge of −1, with one unpaired electron and 80% of the atoms' spin on one V, its nearest V (at first 1.64 Å away) moves by under 0.05 Å on average, and its nearest Ga (at first 1.94 Å away) moves about 0.85 Å inwards.", "At a charge of +1, HSE06 leaves a force of 1.4 eV/Å, net of any in the perfect cell, on an atom, so that state might gain up to some tenths of an eV by relaxing.", "These further numbers aren't settled. By HSE06's own states, at +2, +1, 0 and −1, (+1/0) lies 0.77 eV inside the conduction band.", "The remaining notes are on the crystal's structure and ground state.", "The crystal lies 24 meV per atom above another structure of this formula, one built by analogy with a form of InVO₄, in space group Cmcm."]}, "run_times": {"this_property": ["Our DFT code, r²SCAN single point (12 atoms, 80 k-points): 9 s on 4 vCPUs (Intel Xeon).", "Our DFT code, HSE06 single point with band energies (12 atoms, 80 k-points, bands at 7 k-points): 1.8 min on 16 vCPUs (Intel Xeon).", "Our DFT code, r²SCAN single point with band energies (12 atoms, 196 k-points, bands at 4 k-points): 8 s on 4 vCPUs (Intel Xeon).", "Our DFT code, r²SCAN DFPT Γ-point phonons, permittivity and Born charges with their ground state (12 atoms, 108 k-points, further k-points of its own for the field's response): 27 s on 16 vCPUs (AMD EPYC).", "pydefect, finite-size charge corrections, 25 runs: 2 to 5 s each on 4 vCPUs, summing to 79 s.", "Its runs, timed or not, include those on the perfect crystal, and the semilocal search for the defect's structures."]}}